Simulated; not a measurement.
{"step": "Si2H6* → SiH3SiH2* + H*", "covered_by": "F*, 8 in the cell, or 5.1 a nm²", "face": "PtSi(011)", "about": "Part of a network of reactions for the thermal atomic layer deposition of PtSi on itself. The slab was cut from the crystal at rev-vdW-DF2's lattice (a = 5.657, b = 3.626, c = 5.967 Å), and is 8.2 Å thick, with its lowest 50% of atoms held and Si outermost. In rev-vdW-DF2 it had the lowest surface energy of 37 endings of 9 low-index faces that aren't polar, each in its smallest cell, at chemical potentials midway between those of the film's equilibria with its two neighbouring solids. In rev-vdW-DF2's tests of this slab with Cl, CO and an adatom, a finer k-mesh than the energies' moved an energy of adsorption by up to 0.02 eV (1.4%), and more held layers by 0.11 eV (9.7%), where the percentages are of those energies' mean size.", "method": "Plane-wave PAW DFT in our DFT code. rev-vdW-DF2 made the structures and vibrations, from starts that learned potentials proposed, and r²SCAN+rVV10, optB88-vdW and RPBE are single points on those structures. optB88-vdW is close kin to rev-vdW-DF2, so their agreement shows little. RPBE has no dispersion, so it binds large fragments too weakly, to the slab and to each other. A star marks what is adsorbed. Energies are electronic, with no zero-point energy unless they say so. PET-MAD ran with D3 dispersion. The slab is Pt48Si48, with its lowest 48 atoms held, in a cell of 1.58 nm² by 25 Å, with a dipole correction. Its k-mesh is 2×2 shifted for structures and 2×2 shifted for energies, which are extrapolated from a Gaussian smearing of 0.2 eV. Each energy had a search for lower electronic states. rev-vdW-DF2's also tested for a magnet, and the other methods have spin only where it found one. In a bond or a structure the slab's atoms are marked (s) and the layer's (l), and z is from the slab's highest atom under the layer alone. Atoms count as bonded within 1.22 times the sum of their covalent radii plus 0.1 Å, and hollows of different stacking aren't told apart. Wavenumbers are with the slab held still, so by the reduced mass the stretch of a bond to one of its atoms is too low, by up to about half where that atom is much the lighter. The layer is held still too, so the stretch of a heavy atom's bond to one of its light atoms can be several times too low. The layer's copies are spectators, and whatever the equation names is added to them. Every structure has that same count, which stay whole on the slab but are arranged anew, and its energy is taken against the layer alone, as its own search arranged it, which needn't be the lowest way. What is added can squeeze the spectators into the rest of a small cell, which can cost more than on a wide face at this coverage. Only a metal atom that is added, bare or in a complex, may bond to spectators, and not if one of its ligands is their like. Any other bond to one counts as another species, and so as another step. Whether such a layer would form, or last at a process's temperature, isn't tested here. Each reactant and product is at its lowest found, in a cell of its own with the whole layer. But Si2H6* was sought by landing the free molecule, so a lower form may lie behind a barrier. A path may pass through such a form, and the values still count from the given one.", "the_layer_alone_in_rev-vdW-DF2": {"copies_by_their_bonds": {"F to 1 Si": 8}}, "search": "The learned potential PET-MAD began 18 scans and 40 guesses with the bonds half made, tried tops in 64 further arrangements of the spectators, and refined the lowest. A further search put DFT's top on the clean face among the spectators. DFT tried only the lowest few paths, and a lower one may exist. Moves between sites, of the spectators too, are taken to be faster than the step.", "known_errors": ["Against 15 barriers of small molecules on Ru, Rh, Ir and NiAl, derived from measurements (three are those of functionals that match molecular beams, one of them RPBE), the mean absolute error was 0.41 eV (46% of the mean size) in rev-vdW-DF2, 0.50 (55%) in r²SCAN+rVV10, 0.35 (39%) in optB88-vdW and 0.16 (18%) in RPBE. On average rev-vdW-DF2 put the 7 from the gas 0.56 eV (77%) too low, the 5 splittings on the surface 0.29 eV (31%) too low and the 3 recombinations 0.28 eV (22%) too high. In rev-vdW-DF2, 29 differences between them of over 0.2 eV (0.87 on average) were 58% off, and 86% had the right sign. So rev-vdW-DF2 missed our pass mark (0.2 eV and 25%, with differences under 50% off and 85% right in sign). RPBE met it. Trends between faces are barely tested. No measured case had a halogen, a precursor or a large ligand, or was on Mo or a silicide.", "That check is of clean faces. Among spectators only two values were checked, water's binding among O on Ru and CO's barrier to burning among O on Rh (with 0.44 of a layer, against the measured 0.5), and the mean absolute error was 0.18 eV (20% of the mean size) in rev-vdW-DF2, 0.33 (37%) in r²SCAN+rVV10, 0.18 (21%) in optB88-vdW and 0.27 (30%) in RPBE. These are too few for a pass.", "A lower arrangement may exist. A fragment that is no step's reactant has seldom had such a start.", "Of 161 random states and tops on covered faces, a search twice as long from another seed found one lower by over 0.1 eV for 29 (18%), by 1.12 eV at most, and only a higher one for 25. It found one for 1 of the 2 that had none.", "In 14 random cases with no spin in the narrower cells, VASP's r²SCAN+rVV10 gave the saddles' heights over their two ends within 0.008 eV of this program's on average (1.0% of their mean size), and 0.04 eV at worst."], "outcome": "The top is a saddle that was converged on DFT's forces, with a negative curvature along its mode. DFT relaxations from its two sides gave the structures before and after it. Those could stop at 0.05 eV/Å, so either may be a shelf and no true minimum.", "top_above_the_reactants_eV": {"covered": {"rev-vdW-DF2": 0.36, "r²SCAN+rVV10": 0.38, "optB88-vdW": 0.44, "RPBE": 0.49, "range": "0.13 eV, 31% of their mean size (0.08 eV without RPBE)"}, "clean": {"rev-vdW-DF2": 0.25, "r²SCAN+rVV10": 0.18, "optB88-vdW": 0.33, "RPBE": 0.28}}, "top_above_the_free_molecule_eV": {"covered": {"rev-vdW-DF2": -0.05, "r²SCAN+rVV10": -0.1, "optB88-vdW": -0.07, "RPBE": 0.94, "range": "1.04 eV, 359% of their mean size (0.05 eV without RPBE)", "signs": "differ, but only by RPBE's"}, "clean": {"rev-vdW-DF2": -0.1, "r²SCAN+rVV10": -0.19, "optB88-vdW": -0.11, "RPBE": 0.49}}, "top_above_the_products_eV": {"covered": {"rev-vdW-DF2": 0.31, "r²SCAN+rVV10": 0.39, "optB88-vdW": 0.31, "RPBE": 0.32, "range": "0.08 eV, 24% of their mean size (0.08 eV without RPBE)"}, "clean": {"rev-vdW-DF2": 1.65, "r²SCAN+rVV10": 1.9, "optB88-vdW": 1.67, "RPBE": 1.64}}, "reaction_energy_eV": {"covered": {"rev-vdW-DF2": 0.04, "r²SCAN+rVV10": -0.02, "optB88-vdW": 0.12, "RPBE": 0.16, "range": "0.18 eV, of values near zero (0.14 eV without RPBE)", "signs": "too near zero to tell"}, "clean": {"rev-vdW-DF2": -1.4, "r²SCAN+rVV10": -1.71, "optB88-vdW": -1.34, "RPBE": -1.36}}, "rise_of_the_top_from_the_clean_face_eV": {"rev-vdW-DF2": 0.05, "r²SCAN+rVV10": 0.08, "optB88-vdW": 0.05, "RPBE": 0.44, "range": "0.39 eV, 252% of their mean size (0.03 eV without RPBE)", "signs": "agree"}, "rates": {"about": "By transition-state theory, at kT/h over the highest in free energy of the top and the two sides, with no tunnelling, diffusion or count of equivalent paths. Where two fragments meet, a constant is per site, and is to be multiplied by both coverages. The adsorbate's atoms vibrate harmonically on a rigid slab, with imaginary modes and those under 50 cm⁻¹ raised to that, which understates the entropy of what is loosely bound. They leave out the layer's own vibrations and the entropy of its arrangements.", "°C": [200, 300, 400], "forward": {"rev-vdW-DF2_zero_point_change_to_the_top_eV": -0.03, "rev-vdW-DF2_prefactor_over_the_top_at_300_°C_per_s": "1.7e+12", "log10_rate_constant_per_s": {"rev-vdW-DF2": [8.7, 9.4, 9.8], "r²SCAN+rVV10": [8.5, 9.2, 9.7], "optB88-vdW": [7.9, 8.7, 9.2], "RPBE": [7.4, 8.2, 8.8], "range": [1.3, 1.2, 1.0], "range_without_RPBE": [0.8, 0.7, 0.6]}}, "backward": {"rev-vdW-DF2_zero_point_change_to_the_top_eV": -0.05, "rev-vdW-DF2_prefactor_over_the_top_at_300_°C_per_s": "7.0e+12", "log10_rate_constant_per_s": {"rev-vdW-DF2": [10.0, 10.5, 10.9], "r²SCAN+rVV10": [9.1, 9.8, 10.3], "optB88-vdW": [10.0, 10.5, 10.9], "RPBE": [9.9, 10.4, 10.8], "range": [0.9, 0.7, 0.6], "range_without_RPBE": [0.9, 0.7, 0.6]}}, "from_the_gas": {"about": "Of an ideal gas that is trapped at every collision, and then either leaves or takes this step, on 15 sites a nm². It assumes a free way to where the path begins, which may be a ready hole in the layer, so the real chance may be orders of magnitude lower.", "collisions_per_site_and_s_at_10_Pa": [10000.0, 9300.0, 8600.0], "log10_chance_per_collision_if_the_way_in_is_free": {"rev-vdW-DF2": [-3.5, -3.4, -3.4], "r²SCAN+rVV10": [-2.9, -3.0, -3.0], "optB88-vdW": [-3.3, -3.3, -3.3], "RPBE": [-14.0, -12.1, -10.8], "range": [11.1, 9.1, 7.8], "range_without_RPBE": [0.6, 0.4, 0.4]}}}, "in_rev-vdW-DF2": {"apart": {"Si2H6*": "no bond to the slab", "H*": "H to 1 Pt", "SiH3SiH2*": "Si to 1 Pt"}, "along_the_path": {"before": {"eV_against_the_top_on_the_structures_mesh": -0.33, "parting_Si1–H2_Å": 1.57, "bonded": "no bond to the slab"}, "top": {"eV_against_the_top_on_the_structures_mesh": 0.0, "parting_Si1–H2_Å": 1.95, "bonded": "Si to 1 Pt; H to 1 Pt"}, "after": {"eV_against_the_top_on_the_structures_mesh": -0.02, "parting_Si1–H2_Å": 2.25, "bonded": "Si to 1 Pt; H to 2 Pt"}}, "at_the_top": {"bonds_to_the_slab_Å": {"Si1–Pt(s)": [2.6], "H2–Pt(s)": [1.69]}, "own_bonds_Å": {"Si1–H3": 1.49, "Si1–H4": 1.49, "Si1–Si5": 2.36, "Si5–H6": 1.5, "Si5–H7": 1.49, "Si5–H8": 1.49}, "bader_charge_e": 0.39, "bader_charges_e": {"Si1": 1.52, "H2": -0.1, "H3": -0.6, "H4": -0.62, "Si5": 2.09, "H6": -0.64, "H7": -0.63, "H8": -0.62}, "work_function_eV": {"the_layer_alone": 6.17, "with_it": 5.72}, "wavenumbers_cm-1": "221i 52 88 121 132 161 283 412 427 500 503 565 668 711 833 905 911 914 1554 2136 2163 2167 2193 2199", "to_the_nearest_spectators_Å": ["Si1–F(l) 3.05", "Si1–F(l) 3.20", "H6–F(l) 3.39"], "structure_Å": "Si1 0.00 0.00 2.08; H2 1.06 -0.08 0.45; H3 -1.08 0.84 2.66; H4 -0.33 -1.44 2.24; Si5 2.04 0.65 3.08; H6 2.73 1.62 2.18; H7 1.70 1.31 4.37; H8 2.90 -0.54 3.31; Pt(s) -0.24 0.51 -0.46; F(l) 0.14 3.02 1.72; F(l) -3.14 0.27 1.52; F(l) 5.65 3.24 1.58"}}, "notes": ["The two faces' tops are bound in unlike ways, so their difference includes a change of path.", "In RPBE the reactant lies above the free molecule at this structure, so barriers and rates from that state mean little there."], "doubts": ["The barrier to getting through the layer from the gas has no estimate here, and may be what limits this step.", "Some of these results are doubtful; see the notes after them."], "notes_on_the_results": {"doubts": ["On PET-MAD 10 of 56 starts of Si2H6* broke up, so it may split where it reaches the slab, as most of those starts put it in a ready hole in the layer. Its state is only the lowest that stayed whole."]}, "run_times": ["a search for a fragment's layers with the learned potential PET-MAD (120 atoms): 4,439 s on 16 vCPUs (AMD EPYC).", "anneals by molecular dynamics, and relaxations with a learned potential, and not DFT (104 atoms): 102 s on one shared H100.", "relaxations with a learned potential, and not DFT (104 atoms): 1 s on one shared H100.", "rev-vdW-DF2 relaxation of a slab in our DFT code, 3 runs (104 atoms): 104 to 128 s each on 16 vCPUs (AMD EPYC, Intel Xeon).", "rev-vdW-DF2 single point on a slab in our DFT code, with a search for lower electronic states, 3 runs (104 to 112 atoms): 52 to 448 s each on 16 vCPUs (AMD EPYC, Intel Xeon).", "a search for a fragment's poses with the learned potential PET-MAD (104 atoms): 205 s on 16 vCPUs (AMD EPYC).", "a search for a step's saddles with the learned potential PET-MAD, 3 runs (104 to 112 atoms): 1,112 to 1,589 s each on 16 vCPUs (AMD EPYC, Intel Xeon).", "a search for a fragment's poses among spectators with the learned potential PET-MAD (112 atoms): 977 s on 16 vCPUs (Intel Xeon).", "rev-vdW-DF2 search for a saddle and its ends in our DFT code, with the learned potential PET-MAD choosing the steps, 3 runs (112 atoms): 1,134 to 1,869 s each on 16 vCPUs (Intel Xeon).", "r²SCAN+rVV10 single point on a slab in our DFT code, with a search for lower electronic states, 2 runs (104 to 112 atoms): 207 to 228 s each on 16 vCPUs (AMD EPYC, Intel Xeon).", "optB88-vdW single point on a slab in our DFT code, with a search for lower electronic states, 2 runs (104 to 112 atoms): 65 to 76 s each on 16 vCPUs (AMD EPYC, Intel Xeon).", "RPBE single point on a slab in our DFT code, with a search for lower electronic states, 2 runs (104 to 112 atoms): 36 to 44 s each on 16 vCPUs (AMD EPYC, Intel Xeon).", "rev-vdW-DF2 force constants of an adsorbate by finite differences in our DFT code, 2 runs (112 atoms): 605 to 1,469 s each on 16 vCPUs (Intel Xeon)."]}